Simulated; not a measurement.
{"material": "amorphous As₁₅Ge₁₄Se₅₁Te₂₀", "family": "selector and phase-change alloys", "design": {"base": "Se", "second": "As", "second_percent": 15, "third": "Te", "third_percent": 20, "fourth": "Ge", "fourth_percent": 14}, "nominal_atomic_percent": {"As": 15.0, "Ge": 14.0, "Se": 51.0, "Te": 20.0}, "method": "One cell of this glass, which learned potentials quenched from the melt and DFT then relaxed. One cell's values scatter about the glass's. The melts were cooled under a load, which was chosen to bring six trial glasses near their measured densities. So fast a quench leaves more disorder than a real glass has, and the composition may really crystallise or unmix. VASP then calculated the cells in r²SCAN+rVV10 at one k-point, without spin. A cell counts as relaxed if no force is over 0.15 eV/Å. A learned potential proposes how the ions follow a strain or a field, and directions in which it slides are pinned. That can leave one cell's modulus a fifth too high. The moduli are Voigt's averages, an upper bound. Neighbours are counted within 0.4 Å of the sum of their covalent radii but not across four-membered rings, and their means are over the atoms. The mean bond length averages each kind of bond's median. The formation energy is from the elements' crystals and molecules, whose runs had their own cutoff and k-meshes, with no correction. The electrons' responses are plain r²SCAN's. The spectrum is of independent electrons on a finer mesh, with the empty bands raised by HSE06's shift. Tauc's line is fitted where α is 100,000 to 400,000 per cm. The index is at 1550 nm, from that spectrum alone. The index leaves out the defects' absorption, below the Tauc gap or under 0.25 eV in r²SCAN. A nearly gapless cell's index can be a fifth from the others'.", "check_against_measurements": {"summary": "Against measurements on chalcogenide films and glasses, this method's mean error, and its root-mean-square error in a change, were: density 3% low and 4% (32 cases, and 1 with no value); Young's modulus 14% low and 20% (32 cases); index 7% high and 11% (18 cases); dielectric constant κ 4% high and 24% (8 cases, and 2 with no value); Tauc gap 22% low and 29% (27 cases). Over amorphous materials of all sorts, they were 1% high and 2% for 50 bond lengths, and 1% high and 13% for 53 coordination numbers. Between like materials the Tauc gap did no better than predicting no change. There were too few cases to judge dielectric constant κ. No formation energy or thermal conductivity was compared.", "properties": {"density": {"bar": "met", "least_change_taken_as_resolved": "10%"}, "Young's modulus": {"bar": "missed, with an error in a change of 20%, against a bar of 13% and 44% for predicting no change", "least_change_taken_as_resolved": "22%"}, "refractive index": {"bar": "missed, with an error in a change of 11%, against a bar of 3.5% and 22% for predicting no change", "least_change_taken_as_resolved": "13%"}, "mean bond length": {"bar": "missed, with an error in a change of 2.7% among films, against a bar of 2% and 22% for predicting no change", "least_change_taken_as_resolved": "4%"}, "mean coordination number": {"bar": "missed, with an error in a change of 13% (15% among films), against a bar of 10% and 69% for predicting no change", "least_change_taken_as_resolved": "17%"}}, "failed": {"Tauc gap, between like materials": "an error in a change of 29%, against a bar of 9% and 24% for predicting no change"}}, "atoms_in_the_cell": {"As": 16, "Ge": 14, "Se": 52, "Te": 20}, "density_g_per_cm3": 4.617, "youngs_modulus_gpa": 15.348, "mean_coordination": 2.451, "mean_bond_length_angstrom": 2.477, "formation_energy_ev_per_atom": -0.056, "static_dielectric_constant": 11.533, "refractive_index": 2.953, "tauc_gap_ev": 1.225, "bulk_modulus_gpa": 13.157, "shear_modulus_gpa": 5.878, "electronic_dielectric_constant": 8.247, "hse06_gap_between_levels_at_gamma_ev": 1.446, "failures": [], "structure_from_the_learned_potential": {"cubic_cell_side_angstrom": 14.755, "positions_angstrom": {"As": [[8.199, 8.882, 9.685], [12.108, 6.17, 4.411], [9.608, 12.538, 4.927], [2.278, 8.788, 3.789], [10.854, 13.26, 11.878], [13.875, 12.936, 10.375], [7.131, 8.778, 12.878], [0.607, 6.053, 6.063], [10.868, 5.24, 13.68], [3.288, 13.72, 11.671], [10.24, 3.091, 8.744], [4.741, 11.6, 5.056], [8.39, 5.436, 13.652], [6.369, 7.162, 9.711], [13.792, 8.719, 2.516], [10.384, 3.246, 4.829]], "Ge": [[1.142, 7.086, 12.679], [1.049, 0.348, 2.885], [1.274, 4.314, 14.16], [2.355, 2.232, 9.725], [7.81, 13.594, 0.387], [10.113, 0.486, 2.639], [8.562, 9.7, 6.229], [11.167, 2.371, 11.654], [13.69, 1.374, 9.192], [5.55, 1.254, 8.812], [6.923, 13.183, 7.117], [13.265, 12.229, 3.011], [1.288, 10.581, 11.617], [1.483, 12.393, 4.939]], "Se": [[3.381, 1.16, 7.876], [1.762, 0.853, 11.593], [7.938, 4.211, 0.911], [14.185, 3.437, 0.667], [5.441, 2.252, 10.966], [2.295, 7.329, 10.615], [2.324, 6.416, 14.642], [10.759, 2.82, 13.934], [9.293, 11.403, 12.248], [0.127, 10.874, 9.567], [8.751, 7.783, 7.583], [0.802, 14.656, 5.207], [1.186, 9.503, 1.697], [14.731, 14.158, 8.438], [9.059, 14.115, 6.68], [8.106, 9.226, 4.011], [7.684, 5.142, 9.6], [13.17, 1.103, 11.546], [3.392, 0.01, 2.453], [5.409, 13.873, 5.406], [5.751, 7.0, 12.046], [8.171, 7.629, 14.72], [3.865, 3.928, 10.452], [11.552, 4.316, 10.364], [2.885, 11.54, 6.67], [13.383, 7.274, 0.636], [6.734, 10.828, 7.382], [4.437, 5.041, 4.763], [12.565, 12.195, 13.21], [10.626, 10.889, 6.314], [12.521, 4.1, 5.579], [2.964, 2.621, 14.076], [12.51, 6.253, 8.33], [7.936, 0.354, 3.623], [10.938, 2.697, 2.493], [11.596, 12.671, 9.669], [12.251, 10.572, 1.735], [14.736, 5.047, 12.26], [4.448, 8.467, 2.72], [6.36, 13.836, 9.316], [0.382, 3.246, 8.889], [0.709, 8.3, 6.872], [11.872, 1.592, 7.705], [6.901, 0.739, 1.546], [10.193, 13.876, 0.692], [7.112, 2.144, 7.215], [1.682, 12.487, 13.001], [0.011, 9.165, 13.091], [14.268, 11.094, 4.873], [14.589, 13.527, 1.524], [9.32, 1.583, 10.403], [7.136, 14.096, 12.915]], "Te": [[3.588, 9.443, 11.207], [5.651, 5.361, 0.997], [9.488, 5.708, 4.59], [3.199, 12.204, 2.833], [12.265, 8.207, 10.089], [11.783, 14.03, 4.406], [1.132, 6.379, 3.554], [3.829, 3.41, 1.62], [6.949, 11.28, 1.312], [6.064, 7.378, 4.428], [4.709, 14.33, 13.847], [0.275, 2.823, 2.952], [11.333, 9.876, 12.701], [11.188, 6.116, 1.384], [6.621, 4.63, 7.269], [3.395, 8.332, 7.007], [3.203, 5.518, 6.924], [5.298, 10.382, 14.045], [9.852, 7.49, 11.193], [12.5, 7.907, 6.401]]}}, "structure_relaxed_by_dft": {"cubic_cell_side_angstrom": 14.724, "positions_angstrom": {"As": [[8.315, 8.795, 9.61], [11.801, 6.416, 4.411], [9.593, 12.387, 4.919], [2.329, 8.761, 3.84], [10.728, 13.285, 11.767], [13.798, 12.853, 10.29], [7.155, 8.851, 12.894], [0.767, 6.027, 6.099], [10.834, 5.232, 13.664], [3.233, 13.719, 11.731], [10.249, 3.196, 8.616], [4.636, 11.406, 5.103], [8.358, 5.496, 13.681], [6.434, 7.109, 9.722], [13.768, 8.736, 2.562], [10.273, 3.299, 4.773]], "Ge": [[1.219, 7.14, 12.523], [0.788, 0.532, 2.824], [1.304, 4.31, 13.845], [2.344, 2.098, 9.647], [7.714, 13.571, 0.464], [10.033, 0.484, 2.674], [8.81, 9.467, 6.146], [11.104, 2.412, 11.563], [13.614, 1.343, 9.089], [5.577, 0.999, 8.848], [6.956, 12.924, 7.173], [13.284, 12.248, 3.057], [1.316, 10.588, 11.578], [1.343, 12.913, 5.582]], "Se": [[3.39, 0.801, 7.953], [1.67, 0.823, 11.553], [7.847, 4.229, 0.93], [14.083, 3.496, 0.231], [5.428, 2.079, 10.975], [2.422, 7.47, 10.501], [2.301, 6.389, 14.501], [10.589, 2.811, 13.833], [9.267, 11.369, 12.204], [0.124, 10.787, 9.516], [8.931, 7.579, 7.596], [0.171, 0.371, 5.063], [1.212, 9.503, 1.756], [14.653, 14.072, 8.351], [9.047, 13.92, 6.731], [8.454, 8.884, 3.949], [7.658, 5.039, 9.771], [13.061, 1.063, 11.446], [3.17, 0.178, 2.654], [5.314, 13.658, 5.601], [5.768, 7.082, 12.041], [8.207, 7.69, 0.017], [3.896, 3.754, 10.368], [11.594, 4.333, 10.287], [3.241, 11.021, 7.005], [13.431, 7.236, 0.701], [6.878, 10.54, 7.184], [4.576, 4.977, 4.76], [12.475, 12.38, 13.144], [10.791, 10.786, 6.233], [12.333, 4.325, 5.496], [2.964, 2.575, 13.935], [12.795, 6.414, 8.387], [7.869, 0.294, 3.693], [10.81, 2.704, 2.461], [11.534, 12.613, 9.57], [12.292, 10.585, 1.729], [0.09, 5.138, 11.909], [4.487, 8.421, 2.68], [6.453, 13.568, 9.406], [0.412, 3.142, 8.742], [0.97, 8.311, 6.833], [11.855, 1.68, 7.558], [6.778, 0.716, 1.653], [10.102, 13.874, 0.693], [7.118, 2.007, 7.287], [1.572, 12.484, 12.989], [0.108, 9.186, 13.094], [14.306, 11.264, 4.923], [14.384, 13.634, 1.462], [9.287, 1.66, 10.237], [6.962, 14.082, 12.978]], "Te": [[3.661, 9.588, 11.172], [5.569, 5.413, 0.929], [9.214, 5.743, 4.41], [2.862, 12.403, 3.203], [12.333, 8.403, 10.072], [11.681, 13.982, 4.435], [1.257, 6.368, 3.562], [3.745, 3.486, 1.486], [6.986, 11.229, 1.395], [5.984, 7.211, 4.4], [4.572, 14.312, 13.962], [0.045, 3.001, 2.597], [11.378, 9.951, 12.659], [11.232, 6.059, 1.422], [6.611, 4.486, 7.427], [3.587, 8.355, 7.04], [3.229, 5.237, 6.927], [5.298, 10.361, 14.109], [9.98, 7.505, 11.192], [12.615, 7.96, 6.39]]}}, "run_times": ["melt and quench on a learned NEP in LAMMPS, and an anneal on PET-MAD-S 1.6, 6 runs (98 to 102 atoms): 1,187 to 1,801 s each on 4 vCPUs (AMD EPYC).", "r²SCAN+rVV10 relaxation in VASP, 6 runs (98 to 102 atoms): 503 to 2,281 s each on 16 vCPUs (AMD EPYC).", "r²SCAN response to a field in VASP, 3 runs (98 to 102 atoms): 1,247 to 2,367 s each on 16 vCPUs (AMD EPYC, Intel Xeon).", "r²SCAN+rVV10 force constants in VASP, 3 runs (98 to 102 atoms): 698 to 796 s each on 16 vCPUs (AMD EPYC).", "r²SCAN+rVV10 elastic constants in VASP, 6 runs (98 to 102 atoms): 961 to 2,645 s each on 16 vCPUs (AMD EPYC, Intel Xeon).", "HSE06 levels in VASP, 4 runs (98 to 102 atoms): 152 to 669 s each on 16 vCPUs (AMD EPYC, Intel Xeon).", "r²SCAN optical spectrum in VASP, 4 runs (98 to 102 atoms): 445 to 866 s each on 16 vCPUs (AMD EPYC, Intel Xeon).", "r²SCAN response to a field in VASP, with no result: 7,325 s on 16 vCPUs (AMD EPYC)."]}